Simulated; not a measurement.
{"formula": "HfZr2Pd4Sb4", "space_group": "Pm", "property": "Bader charges", "method": {"name": "r²SCAN, with Bader's analysis of the density", "program": "our DFT code", "known_error": "In our tests on over 100 crystals, our DFT code's and VASP's mean charges of an element differed by 0.01 e in the median, and by about 0.3 e at most, in perchlorates, where our DFT code's match a calculation with all the electrons."}, "notes": ["Sites are numbered by element in the order of the structure's list, and are given only where an element's atoms differ by 0.05 e or more.", "A Bader charge is not an oxidation state: in a salt it's usually smaller, and in an alloy it also counts how the atoms share the space.", "Our own script averages the atoms' charges, and gives any maximum of the density on a bond between two like atoms of a non-metal or metalloid to those atoms.", "Electrons between the atoms, as in an electride, count as an atom's unless the density has a maximum there.", "The values leave out spin–orbit coupling."], "values": {"mean_charges_e": {"Hf": 1.68, "Zr": 1.52, "Pd": -0.68, "Sb": -0.5}, "charges_of_unlike_sites_e": {"Pd1": -0.72, "Pd2": -0.71, "Pd3": -0.66, "Pd4": -0.61, "Sb1": -0.5, "Sb2": -0.74, "Sb3": -0.48, "Sb4": -0.29}, "mean_basin_volumes_Å3": {"Hf": 15.5, "Zr": 15.3, "Pd": 19.9, "Sb": 26.1}}, "structure": {"cell": {"a": 6.899, "b": 4.183, "c": 7.979, "beta": 90.77}, "sites": [["Hf", "1a", 0, 0, 0], ["Zr", "1b", 0.0735, 0.5, 0.3968], ["Zr", "1b", 0.5618, 0.5, 0.5014], ["Pd", "1a", 0.3804, 0, 0.2687], ["Pd", "1a", 0.9049, 0, 0.6401], ["Pd", "1b", 0.1468, 0.5, 0.7664], ["Pd", "1b", 0.6841, 0.5, 0.1366], ["Sb", "1a", 0.3003, 0, 0.6025], ["Sb", "1a", 0.7856, 0, 0.3198], ["Sb", "1b", 0.2895, 0.5, 0.0773], ["Sb", "1b", 0.7509, 0.5, 0.8169]], "relaxed_in": "r²SCAN", "starting_structure": "a calculated one from the Open Quantum Materials Database"}, "ground_state": {"method": "r²SCAN", "program": "our DFT code", "energy_above_hull_meV_per_atom": 86, "magnetic_order": "none"}, "run_times": {"this_property": ["Our DFT code, r²SCAN single point with Bader charges (11 atoms, 378 k-points): 76 s on 16 vCPUs (Intel Xeon)."]}}